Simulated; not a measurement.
{"formula": "Ti3Al", "space_group": "P6_3/mmc", "property": "thermal expansion", "method": {"name": "the quasi-harmonic approximation to first order (Grüneisen's relation), by finite displacements in r²SCAN", "program": "Our DFT code for the forces and stresses, with our own scripts for the phonons and their sums", "known_error": "In our test of r²SCAN on 24 metals, mostly elements, the mean coefficient near 300 K was typically 10% from the measured one, and nine in ten were within 27%, while along an axis r²SCAN and PBEsol differed by up to 7 × 10⁻⁶/K in seven metals, and by 17 in a layered one."}, "notes": ["The phonons are frozen waves at 2 special wavevectors, in supercells of up to 32 atoms, with the crystal pulled and pushed by up to 0.8%.", "The modes and the stiffness are kept as at 0 K, so above 300 K a real crystal's coefficient usually rises further than these do.", "The full quasi-harmonic approximation, which lets the crystal soften as it swells and here, as a simplification, takes each frequency as a straight line in the strain, is no surer than the first order.", "In our test, a finer set of wavevectors typically moved the Grüneisen parameter of a group of modes by under 0.1, but by up to 0.4, and its mean frequency by up to 6%.", "The listed modes are at the volume of 0 K, and their Grüneisen parameters are for pressure from all sides. A single mode's is less sure than a group's, above all at a low frequency.", "In a metal the axes are much less sure than their mean.", "Left out are defects, melting and other changes of phase, and any anharmonicity beyond the modes' shift with strain.", "In our test the first-order coefficient in plain r²SCAN was 15% too low for Ti, and 11% for Cu.", "A mean coefficient is over the directions, and at one temperature unless a range is named. The bulk moduli are Reuss's bound. Those at 0 and 300 K are the static lattice's at those temperatures' volumes, so they have only the softening that comes from swelling. The modes are grouped by frequency, and their Grüneisen parameters are weighted by heat capacity. Those, the thermal pressures and any compliances are at the volume of 0 K with zero-point motion, and the mean coefficient is the thermal pressure over three times the modulus there.", "Wavevectors q are in the reciprocal axes of the conventional cell."], "caution": "The crystal's structure or ground state is in some doubt; see the notes after the results.", "structure": {"cell": {"a": 5.747, "c": 4.631}, "sites": [["Ti", "6h", 0.8298, 0.6596, 0.25], ["Al", "2c", "1/3", "2/3", 0.25]], "relaxed_in": "r²SCAN", "starting_structure": "a calculated one from the Materials Project"}, "values": {"mean_linear_expansion_at_300_K_1e-6_per_K": 8.3, "expansion_by_axis_at_300_K_1e-6_per_K": {"a": 9.0, "b": 9.0, "c": 6.9}, "thermal_pressure_by_axis_at_300_K_MPa_per_K": {"a": 3.0, "b": 3.0, "c": 2.8}, "compliances_at_0_K_per_TPa": {"S11 + S12": 3.99, "S13": -1.09, "S33": 4.77}, "mean_linear_expansion_by_temperature_1e-6_per_K": {"100 K": 3.9, "200 K": 7.2, "300 K": 8.3, "400 K": 8.7, "500 K": 9.0, "700 K": 9.3, "1000 K": 9.6, "1300 K": 9.8}, "mean_linear_expansion_from_300_to_1000_K_1e-6_per_K": 9.2, "fully_quasi_harmonic_expansion_at_300_K_1e-6_per_K": 8.5, "electrons_part_of_expansion_1e-6_per_K": 0.2, "mean_gruneisen_parameter_at_300_K": 1.29, "mean_frequency_by_third_of_the_modes_cm-1": {"lowest": 156, "middle": 228, "highest": 301}, "gruneisen_parameter_by_third_of_the_modes": {"lowest": 1.1, "middle": 1.3, "highest": 1.5}, "part_of_mean_expansion_by_third_of_the_modes_1e-6_per_K": {"lowest": 2.4, "middle": 2.7, "highest": 3.0}, "thermal_pressure_at_300_K_MPa_per_K": 3.0, "zero_point_swelling_percent_of_volume": 0.46, "volume_at_300_K_Å3_per_atom": 16.71, "density_at_300_K_g_per_cm3": 4.24, "static_bulk_modulus_GPa": 121, "bulk_modulus_at_0_K_GPa": 119, "bulk_modulus_at_300_K_GPa": 117, "heat_capacity_at_constant_pressure_at_300_K_J_per_K_mol_atoms": 23.2, "specific_heat_at_300_K_J_per_g_K": 0.543, "electrons_part_of_heat_capacity_J_per_K_mol_atoms": 0.5, "calculated_wavevectors": [{"at": "q = (1/4, 0, 1/4)", "percent_of_zone": 50.0, "modes_as_cm-1_and_gruneisen_parameter": [[92, 0.9], [100, 1.0], [157, 1.3], [163, 1.0], [169, 1.1], [173, 1.01], [177, 1.03], [183, 1.14], [190, 0.93], [213, 1.13], [218, 1.32], [229, 1.21], [229, 1.35], [245, 1.12], [245, 1.42], [261, 1.41], [264, 1.49], [268, 1.28], [303, 1.57], [309, 1.65], [310, 1.64], [316, 1.67], [317, 1.58], [319, 1.55]]}, {"at": "q = (1/4, 1/4, 1/4)", "percent_of_zone": 50.0, "modes_as_cm-1_and_gruneisen_parameter": [[123, 1.0], [129, 1.1], [148, 1.2], [157, 1.0], [172, 1.17], [173, 1.13], [186, 1.19], [187, 1.05], [197, 1.29], [212, 1.35], [217, 1.15], [224, 1.3], [231, 1.3], [244, 1.32], [246, 1.41], [255, 1.28], [257, 1.44], [271, 1.32], [305, 1.54], [305, 1.54], [307, 1.61], [317, 1.57], [318, 1.55], [318, 1.54]]}]}, "measured": ["The measured bulk modulus is 113 GPa, from the elastic constants, on a single crystal (quoted by Zeng et al., Materials, 2018).", "Measured: bulk modulus 113 GPa.", "Measured: density 4.2 g/cm³.", "Measured: linear thermal expansion coefficient 12 10⁻⁶/K (D0_19).", "Measured: linear thermal expansion coefficient 12 10⁻⁶/K (296 to 1273 K).", "Measured: volume 16.72 Å³/atom (300 K, diffraction)."], "ground_state": {"method": "r²SCAN", "program": "our DFT code", "energy_above_hull_meV_per_atom": 0, "magnetic_order": "none"}, "notes_on_the_results": {"notes": ["The wavevectors were chosen by the learned potentials PET-OMAD and PET-MAD, which give 1.2 and 10.2 × 10⁻⁶/K for the mean coefficient, on structures that the potentials relaxed and DFT didn't. In our tests such a set typically missed a denser one's mean coefficient by 1%, and one time in ten by 4%, and an axis by three times as much.", "No mode at these wavevectors has a negative Grüneisen parameter.", "In DFT the crystal has no imaginary mode at the wavevectors that were calculated for these numbers, near the volume that zero-point motion gives it. The electrons are smeared by 0.25 eV, which can hide an instability that comes from states near the Fermi level. The crystal is stable throughout the zone in the learned potentials PET-OMAD, PET-MAD and PET-OMat, on structures that the potentials relaxed and DFT didn't.", "A separate calculation of its harmonic spectrum, by frozen waves, found no imaginary mode at its own wavevectors.", "The remaining notes are on the crystal's structure and ground state.", "Only estimates put some other structures of this formula higher, so one may still be lower. They rest partly on a stored DFT result in VASP's r²SCAN, shifted by a fit to the scale of our DFT code's r²SCAN, and partly on a structure that a learned potential relaxed, and DFT didn't."]}, "run_times": {"this_property": ["The learned potential PET-OMAD, relaxation, and quasi-harmonic phonons in supercells (8-atom unit cell): 65 s on 4 vCPUs (AMD EPYC).", "The learned potential PET-MAD, relaxation, and quasi-harmonic phonons in supercells (8-atom unit cell): 92 s on 4 vCPUs (AMD EPYC).", "The learned potential PET-OMat, relaxation, and quasi-harmonic phonons in supercells (8-atom unit cell): 63 s on 4 vCPUs (AMD EPYC).", "Our DFT code, r²SCAN single point, 12 runs (8 atoms, 891 k-points): 13 to 19 s each on 4 vCPUs (AMD EPYC), summing to 3.1 min.", "Our DFT code, r²SCAN single point, 52 runs (32 atoms): from 33 s (60 k-points) to 85 s (72 k-points, 525 eV cutoff) on 16 vCPUs, summing to 44 min.", "Together these used 12 vCPU-hours."]}}